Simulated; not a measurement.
{"formula": "Pd5ZnSb", "space_group": "P4/mmm", "property": "orbital make-up of the electronic states", "method": {"name": "r²SCAN, with Löwdin's projections of the states", "program": "our DFT code", "known_error": "In our tests on 61 crystals, our DFT code and VASP agreed within 0.05 eV on a centre and 1 point on a share nine times in ten, but another choice of orbitals often changes a share by 10 to 60% of itself, and typically moves a centre by 0.1 eV, or by 0.3 for an early metal's d and 0.7 for a metal's p."}, "notes": ["Our DFT code projects the states on free atoms' orbitals, made orthogonal by Löwdin's method, and our own script averages over energy, so counts and shares are approximate.", "A shell's centre is the mean energy of the middle 80% of its filled states, over all its element's atoms, and its marks are the means around their 10% and 90% points. Its count includes its share of the bonds, so a formally empty shell has one too.", "In our tests against measurement (in arXiv:1505.05245 and arXiv:2007.11150), r²SCAN put the d states of Zn and Cd 1.6 to 3.2 eV too high.", "Energies are from the Fermi level, and states are counted down to −12 eV, or −17 for Zn 3d, Sb 5s and Sb 5p. A shell may have gaps between its marks, so its centre is a mean and needn't be a level. Weight in a distant band can pull a mark far out, and the centre too.", "Densities of states are of both spins, and are converged to about 5%, except beside narrow peaks and in dips. Those at the Fermi level are averaged over about 0.1 eV, so beside a steep edge they take in its tail.", "The rest of the states lies in shells that aren't named, such as most elements' outer s, or in no orbital, as between the atoms. Most metals' empty p shells aren't projected on, so their neighbours' counts and shares take in part of that weight.", "These states are calculated without spin–orbit coupling, which would split Sb 5p."], "values": {"filled_shells": {"Pd 4d": {"electrons_per_atom": 9.4, "centre_eV": -2.6, "lower_mark_eV": -4.6, "upper_mark_eV": -0.9}, "Zn 3d": {"electrons_per_atom": 10.0, "centre_eV": -6.75, "lower_mark_eV": -6.8, "upper_mark_eV": -6.2}, "Sb 5s": {"electrons_per_atom": 1.5, "centre_eV": -10.1, "lower_mark_eV": -11.0, "upper_mark_eV": -3.6}, "Sb 5p": {"electrons_per_atom": 3.2, "centre_eV": -4.0, "lower_mark_eV": -5.8, "upper_mark_eV": -0.6}}, "states_at_the_fermi_level_per_eV_per_atom": 0.31, "mean_states_per_eV_per_atom_in_ranges_from_the_fermi_level": {"−1.5 to 0 eV": 1.16, "−0.3 to 0 eV": 0.56, "0 to 0.3 eV": 0.25, "0 to 1.5 eV": 0.25}, "shares_at_the_fermi_level_percent": {"Pd 4d": 50, "Sb 5p": 20, "Sb 5s": 2, "Zn 3d": 1, "the rest": 28}, "states_at_the_fermi_level_per_eV_per_atom_of_its_element": {"Pd 4d": 0.22, "Zn 3d": 0.012, "Sb 5s": 0.042, "Sb 5p": 0.43}}, "structure": {"cell": {"a": 4.008, "c": 7.177}, "sites": [["Pd", "1a", 0, 0, 0], ["Pd", "4i", 0, 0.5, 0.2596], ["Zn", "1c", 0.5, 0.5, 0], ["Sb", "1b", 0, 0, 0.5]], "relaxed_in": "r²SCAN", "starting_structure": "a calculated one from the Open Quantum Materials Database"}, "ground_state": {"method": "r²SCAN", "program": "our DFT code", "energy_above_hull_meV_per_atom": 35, "magnetic_order": "none"}, "notes_on_the_results": {"notes": ["Within 1.5 eV of the Fermi level the density of states, per eV and atom and averaged over about 0.1 eV, is highest (2.35) at the lower end of that range. Within 1.5 eV of the Fermi level it is lowest (0.16) at +0.55 eV."]}, "run_times": {"this_property": ["Our DFT code, r²SCAN single point with density of states (7 atoms, 405 k-points, 2,304-point k-mesh for the density of states): 38 s on 4 vCPUs (AMD EPYC)."]}}